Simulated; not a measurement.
{"formula": "Na4Fe2O5", "space_group": "P2_1/c", "property": "surface energy and band edges", "of": {"face": "(1 0 -2)", "termination": "O, with Na2FeO at 0.46 Å beneath it as cut"}, "method": {"name": "r²SCAN+U (U = 2.5 eV on Fe) on a slab, with HSE06 for the band edges that are marked so", "program": "dft", "known_error": "Magnets with a gap are untested, and on ten faces of other crystals ionisation energies were on average 0.8 eV too low in r²SCAN and 0.4 eV off in HSE06, and up to 1.7 and 1.1 too low. No slab in those tests had a U."}, "notes": ["The slab was started in the crystal's magnetic order, and no other was tried at the face.", "The band edges are the crystal's own, and leave out the face's states in the gap.", "The moments are sizes, for each element's outermost atoms, however deep those lie. Each is within a sphere whose radius is about 0.4 of its atom's shortest bond, so a change in that bond at the face changes the value by that alone.", "The cut breaks 17.0 Na–O (2.24 to 2.77 Å) and 4.2 Fe–O (1.90 Å) bonds per nm², besides 4.2 Na–O (3.12 Å) contacts, for the two new faces together.", "With a U, the d or f electrons at a face may have several states, and no other was sought.", "The slab is bare and stoichiometric. A learned potential (PET-OMat) chose its cut and starting positions, from which r²SCAN+U relaxed it, with its middle held. A reconstruction may have been missed.", "The remaining notes are on the crystal's structure and ground state.", "In our tests on oxides, the gap in r²SCAN with a U missed measured ones by 0.5 eV on average, and was about as often too wide as too narrow.", "r²SCAN+U can choose the wrong magnetic order, or give one to a crystal that really has none."], "structure": {"cell": {"a": 9.084, "b": 5.669, "c": 12.959, "beta": 118.18}, "sites": [["Na", "4e", 0.1064, 0.1142, 0.1239], ["Na", "4e", 0.2006, 0.5924, 0.0382], ["Na", "4e", 0.3038, 0.0732, 0.9647], ["Na", "4e", 0.3717, 0.6196, 0.8669], ["Fe", "4e", 0.0416, 0.6144, 0.1987], ["Fe", "4e", 0.4557, 0.1589, 0.797], ["O", "4e", 0.0513, 0.2398, 0.9447], ["O", "4e", 0.0807, 0.6697, 0.8213], ["O", "4e", 0.2573, 0.5123, 0.241], ["O", "4e", 0.3903, 0.0645, 0.2025], ["O", "4e", 0.4676, 0.7396, 0.0519]], "relaxed_in": "r²SCAN+U (U = 2.5 eV on Fe)", "starting_structure": "a measured one from the Crystallography Open Database", "slab": {"atoms": 132, "thickness_A": 18.7, "surface_cell": {"a": 5.67, "b": 16.6, "gamma": 90.0}}}, "values": {"surface_energy_J_per_m2": 1.04, "ionisation_energy_eV": 4.52, "electron_affinity_eV": 1.75, "ionisation_energy_hse06_eV": 5.14, "electron_affinity_hse06_eV": 1.43, "gap_at_face_eV": 1.93, "filled_surface_states_above_valence_top_eV": 0.11, "empty_surface_states_below_conduction_bottom_eV": 0.73, "tensile_surface_stress_averaged_over_directions_N_per_m": -0.1, "outer_atoms_move_out_from_slab_middle_A": {"O": -0.29}, "moment_within_spheres_of_topmost_atoms_μB": {"Fe": 3.47}, "their_moment_within_spheres_in_the_crystal_μB": {"Fe": 3.64}}, "ground_state": {"method": "r²SCAN+U", "program": "dft", "energy_above_hull_meV_per_atom": 9, "magnetic_order": "antiferromagnetic"}, "notes_on_the_results": {"notes": ["Another cut of this face gives 1.1 J/m²."]}, "run_times": {"this_property": ["The learned potential PET-OMat, first guess at the structure, which DFT may not use (44 atoms): 15 s on 4 vCPUs (AMD EPYC).", "The learned potential PET-OMat, screening and relaxations of candidate slabs, 4 runs: from 3.3 min (at most 96 atoms, 1 face) to 16 min (at most 200 atoms, 8 faces) on 16 vCPUs, summing to 28 min.", "r²SCAN+U relaxation in a fixed cell, 10 runs (spin-polarised, cell with vacuum): from 67 s (88 atoms, 6 k-points, 5 steps) to 7.1 min (132 atoms, 8 k-points, 7 steps) on 16 vCPUs, summing to 36 min.", "r²SCAN+U single point, 23 runs (spin-polarised): from 25 s (44 atoms, 6 k-points, cell with vacuum) to 15 min (132 atoms, 8 k-points, cell with vacuum) on 16 vCPUs, summing to 93 min.", "r²SCAN+U single point, 2 runs (132 atoms, 50 k-points, spin-polarised, cell with vacuum): 37 to 41 min each on 32 vCPUs (Intel Xeon).", "r²SCAN+U single point with band energies, 6 runs (spin-polarised): from 38 s (44 atoms, 12 k-points, bands at 1 k-point) to 20 min (132 atoms, 8 k-points, bands at 18 k-points, cell with vacuum) on 16 vCPUs (Intel Xeon), summing to 72 min.", "HSE06 single point, 6 runs (spin-polarised): from 1.7 min (44 atoms, 12 k-points) to 27 min (88 atoms, 6 k-points, cell with vacuum) on 16 vCPUs, summing to 68 min.", "Together these used 121 vCPU-hours.", "These runs were for 6 cuts of its faces together."]}}